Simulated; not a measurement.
{"material": "amorphous SiO₂/largely crystalline HfO₂ with an oxide layer of 50% Sn and 50% Ti, at 10.9×10¹⁴ cations/cm²", "family": "thinner and thicker dipole layers between amorphous silica and largely crystalline hafnia", "design": {"dopant": "Ti", "codopant": "Sn", "share": 50, "cations": 12}, "added_cations_1e14_per_cm2": {"Sn": 5.44, "Ti": 5.44}, "method": "Learned potentials made this structure. NEP89 quenched the two films, and PET-MAD relaxed them, and then, with every mass set to 25 u, melted the middle of the stack at 5000 K, held it at 3200 K for 4.5 ps, cooled it to 1400 K in 9 ps and then to 100 K, and relaxed it. r²SCAN at 500 eV (PAW, Γ point, dipole correction) then relaxed it for up to 12 steps, towards 0.12 eV/Å. Atoms tagged 0 stayed where the potentials put them, and those tagged 2 moved as one body. The undoped stacks' and crystalline oxides' values were calculated beforehand in the DFT code, with the same PAW files. A threshold shift is the vacuum step of a blank, which is the same stack with a layer of HfO₂, less this stack's. The blank's layer has as many cations as this one. What HSE06 adds to the blank is taken from a blank with eight. No cell was tested for whether bonds still join the silica to the hafnia.", "check_against_measurements": "At this dose the method failed its check. With La, Al and Y, mean shifts from the blank were 0.37 V off, where predicting no shift gives 0.29, though the three came out in the measured order. From the stack with no layer, which wasn't the check's zero, they were 0.20 V off. The measured values were interpolated or scaled from other doses, and the other elements and quantities are unchecked at this one. No measured shift was compared for Sn. Measured with Ti alone, in other stacks: about +0.25 V for 1 nm of its oxide (Maeng et al., Applied Physics Letters 96, 082905, 2010).", "limits": "There is no silicon channel, gate metal or fixed charge, and the layer was put at the interface by hand. The potentials have no explicit long-range electrostatics. PET-MAD's energies favour large dipoles more than r²SCAN's do, so it probably exaggerates differences between layers. The slab's free faces can set its gap. The melt's height is fixed by an assumed volume for each oxide, which the added thickness mostly repeats.", "note": "This is one small glass. Its step scatters from glass to glass by 0.6 to 1.2 V, depending on the layer, so only the mean of many is a prediction. A state's shares are as the DFT code divides it among the atoms, and another division would give other shares.", "zero_of_the_shifts": "The blank only adds HfO₂ to HfO₂, which should shift nothing, yet its vacuum step lies 0.41 ± 0.05 V from that of the stack with no layer, for an unknown cause. So the zero of these shifts is unsure by about that much, and those from the blank were mostly more negative than the measured ones. This layer's mean shift is negative from the blank and positive from the stack with no layer, so the calculation doesn't show which way it moves a threshold.", "threshold_shift_of_all_cells_V": {"mean": -0.137, "standard_error": 0.065, "cells": 120, "mean_from_the_stack_with_no_layer": 0.294}, "r2SCAN": {"vacuum_step_hafnia_less_silica_eV": -1.392, "slab_gap_eV": 3.052, "highest_filled_state_shares": {"Si": 0.0, "O": 0.95, "Hf": 0.04, "Ti": 0.01, "Sn": 0.0}, "lowest_empty_state_shares": {"Si": 0.01, "O": 0.44, "Hf": 0.05, "Ti": 0.26, "Sn": 0.23}, "threshold_shift_V": -0.46, "largest_force_left_eV_per_angstrom": 0.065, "dopants": {"Sn": {"effective_coordination_number": 5.14, "oxygen_bond_angstrom": 2.028, "share_of_its_oxygens_on_Si": 0.26, "share_of_its_oxygens_on_Hf": 0.55}, "Ti": {"effective_coordination_number": 4.12, "oxygen_bond_angstrom": 1.858, "share_of_its_oxygens_on_Si": 0.28, "share_of_its_oxygens_on_Hf": 0.44}}, "Si_O_Si_bridges": 42, "oxygens_on_one_Si": 12, "O_O_bonds": 0}, "structure_from_the_learned_potentials": {"cell_angstrom": [10.5, 10.5, 30.0], "elements": "Si O O O O O O Si O Si O O Si O Si Si O O O O O O O Si O Si Si Si O Si O O Si O Si O O O Si Si O O O O O O Si Si O O O O O O Si Si O O O O O Si Si O O O O Si O Si O Si Hf O O Hf O O Hf Hf Hf O O Hf O O Hf O O O O O O Hf Hf O O Hf O O O O O O O O Hf O O Hf O O Hf Hf O O Hf O O O O O O Hf O Hf O O O Hf O O O Hf Hf Hf Hf O O O O O Hf Hf O Ti Ti O O O Sn Ti Sn O O O Sn O Sn Ti O O O O O O Sn O Ti O O O O O O Sn O O O Ti", "tags": "111010101010111010011001010101100011111010010110000111001101001101000001211112221112221121212212111211121112221221221211222121111212212121212222111111111111111111111111111111111111", "positions_angstrom": [[6.536, 3.061, 10.6], [1.352, 0.013, 13.799], [10.154, 3.454, 17.462], [4.388, 4.452, 5.961], [2.525, 10.42, 10.885], [7.135, 4.186, 5.894], [1.97, 2.341, 11.728], [8.097, 5.47, 6.27], [6.782, 2.564, 12.11], [2.338, 1.19, 5.706], [6.357, 1.709, 9.662], [5.652, 2.505, 7.338], [5.72, 7.455, 9.515], [7.089, 6.569, 9.737], [10.249, 5.261, 12.443], [0.326, 8.301, 8.33], [9.776, 6.636, 11.706], [5.387, 7.601, 7.939], [7.51, 8.94, 6.872], [6.533, 0.028, 12.31], [5.874, 8.037, 12.63], [2.685, 3.723, 7.673], [7.8, 0.941, 7.463], [0.564, 2.704, 10.963], [9.202, 10.196, 5.317], [5.835, 1.393, 12.738], [0.176, 9.542, 5.648], [1.96, 6.672, 15.891], [9.549, 5.746, 5.569], [3.115, 1.412, 11.044], [0.163, 9.169, 11.403], [5.148, 8.707, 5.677], [6.307, 1.23, 8.11], [0.181, 9.492, 7.262], [1.712, 9.037, 10.888], [2.909, 4.829, 11.435], [9.57, 8.072, 9.353], [4.522, 6.632, 10.228], [7.364, 5.167, 8.979], [5.132, 10.328, 5.933], [4.609, 5.792, 12.826], [1.743, 5.409, 5.733], [5.978, 4.854, 8.175], [0.021, 4.193, 11.248], [0.517, 6.892, 7.54], [3.408, 1.925, 9.512], [4.408, 5.368, 11.218], [0.481, 6.482, 5.966], [0.49, 7.967, 5.18], [2.345, 2.781, 5.248], [3.814, 0.568, 5.388], [5.958, 8.905, 10.198], [1.617, 8.512, 9.343], [9.928, 7.449, 17.58], [2.765, 4.144, 6.103], [6.256, 7.944, 6.608], [7.746, 3.95, 9.979], [5.306, 4.122, 10.71], [8.501, 5.274, 7.845], [4.393, 1.456, 11.997], [6.557, 0.323, 5.27], [7.849, 10.387, 6.201], [6.617, 9.057, 11.702], [8.178, 8.717, 11.56], [1.267, 0.123, 5.076], [0.897, 2.499, 9.363], [5.297, 0.058, 7.559], [2.272, 2.344, 8.419], [1.971, 1.234, 7.289], [5.749, 4.013, 6.784], [7.004, 6.656, 5.99], [9.51, 8.08, 10.993], [9.981, 2.126, 24.489], [4.558, 3.844, 21.191], [7.01, 3.88, 21.351], [0.071, 5.754, 20.898], [9.731, 7.652, 20.96], [3.584, 3.874, 24.916], [2.141, 7.373, 23.394], [4.732, 5.623, 24.482], [1.14, 2.161, 16.908], [1.822, 9.126, 19.224], [4.461, 7.155, 21.128], [9.98, 5.625, 24.497], [5.981, 5.624, 22.897], [6.023, 0.372, 24.863], [0.556, 2.269, 20.85], [2.012, 3.791, 21.241], [8.832, 7.376, 24.924], [5.018, 7.343, 16.291], [8.835, 0.382, 24.924], [6.611, 9.796, 16.035], [8.833, 3.874, 24.919], [4.73, 9.12, 24.487], [0.457, 9.302, 20.789], [0.731, 9.118, 22.912], [4.3, 2.251, 19.38], [7.237, 3.381, 17.628], [4.064, 10.361, 17.696], [0.774, 3.876, 24.862], [7.064, 7.282, 20.906], [2.329, 7.325, 17.373], [9.945, 3.837, 20.918], [3.259, 9.122, 23.1], [9.081, 5.768, 19.384], [3.554, 3.514, 14.116], [2.974, 7.11, 19.584], [8.511, 2.126, 23.1], [0.775, 0.375, 24.862], [7.397, 7.375, 23.39], [1.722, 2.155, 19.087], [3.583, 7.373, 24.914], [9.982, 9.124, 24.499], [5.817, 5.439, 20.649], [8.51, 9.127, 23.113], [3.255, 5.623, 23.098], [8.229, 0.457, 19.408], [0.738, 2.124, 22.906], [2.973, 2.657, 16.641], [7.136, 0.456, 21.256], [0.729, 5.628, 22.91], [3.262, 2.122, 23.105], [6.024, 3.88, 24.862], [5.875, 2.169, 20.84], [3.584, 0.371, 24.918], [5.594, 8.849, 20.803], [8.379, 1.017, 17.422], [3.914, 5.34, 19.292], [1.871, 0.385, 21.215], [7.398, 0.376, 23.396], [1.759, 7.38, 21.214], [8.509, 5.626, 23.109], [6.023, 7.37, 24.858], [8.406, 7.692, 19.226], [7.394, 3.876, 23.39], [3.209, 0.481, 19.315], [4.73, 2.123, 24.494], [7.099, 7.402, 17.711], [5.984, 2.13, 22.912], [5.739, 4.404, 16.384], [0.774, 7.375, 24.872], [5.984, 9.119, 22.905], [2.146, 3.873, 23.389], [2.147, 0.372, 23.391], [0.969, 0.217, 16.95], [3.278, 3.731, 19.88], [7.427, 0.859, 15.819], [5.75, 1.571, 14.35], [1.206, 8.059, 15.314], [8.439, 5.118, 16.651], [10.238, 1.112, 13.593], [2.142, 8.911, 13.811], [5.023, 7.333, 14.214], [4.575, 8.261, 19.054], [6.907, 9.413, 19.187], [0.93, 5.432, 16.118], [0.814, 8.846, 17.407], [8.019, 2.888, 15.514], [5.51, 8.953, 17.421], [6.607, 6.093, 16.426], [10.01, 1.692, 11.727], [3.797, 8.981, 14.347], [3.111, 6.293, 14.804], [6.521, 4.798, 18.859], [9.825, 0.67, 20.697], [8.675, 0.429, 14.498], [10.264, 5.451, 17.781], [1.246, 5.669, 19.244], [9.358, 3.954, 15.277], [9.22, 4.657, 13.588], [0.218, 2.536, 15.002], [2.342, 8.16, 12.116], [4.595, 0.126, 20.706], [9.629, 9.382, 19.054], [7.231, 2.226, 19.337], [4.674, 2.824, 15.618], [6.789, 6.447, 14.735], [6.0, 1.943, 16.868], [1.099, 5.427, 13.314], [2.869, 4.935, 13.304]]}, "structure_after_r2SCAN": {"cell_angstrom": [10.5, 10.5, 30.0], "elements": "Si O O O O O O Si O Si O O Si O Si Si O O O O O O O Si O Si Si Si O Si O O Si O Si O O O Si Si O O O O O O Si Si O O O O O O Si Si O O O O O Si Si O O O O Si O Si O Si Hf O O Hf O O Hf Hf Hf O O Hf O O Hf O O O O O O Hf Hf O O Hf O O O O O O O O Hf O O Hf O O Hf Hf O O Hf O O O O O O Hf O Hf O O O Hf O O O Hf Hf Hf Hf O O O O O Hf Hf O Ti Ti O O O Sn Ti Sn O O O Sn O Sn Ti O O O O O O Sn O Ti O O O O O O Sn O O O Ti", "tags": "111010101010111010011001010101100011111010010110000111001101001101000001211112221112221121212212111211121112221221221211222121111212212121212222111111111111111111111111111111111111", "positions_angstrom": [[6.546, 3.029, 10.572], [1.404, -0.1, 13.659], [10.092, 3.206, 17.198], [4.388, 4.452, 5.961], [2.502, 10.394, 10.832], [7.135, 4.186, 5.894], [1.896, 2.283, 11.698], [8.097, 5.47, 6.27], [6.75, 2.539, 12.09], [2.338, 1.19, 5.706], [6.372, 1.67, 9.662], [5.652, 2.505, 7.338], [5.721, 7.416, 9.497], [7.087, 6.532, 9.751], [10.213, 5.183, 12.312], [0.326, 8.301, 8.33], [9.759, 6.578, 11.612], [5.387, 7.601, 7.939], [7.51, 8.94, 6.872], [6.536, -0.007, 12.188], [5.872, 7.983, 12.562], [2.685, 3.723, 7.673], [7.8, 0.941, 7.463], [0.51, 2.637, 10.875], [9.202, 10.196, 5.317], [5.812, 1.326, 12.635], [0.176, 9.542, 5.648], [1.911, 6.475, 15.676], [9.549, 5.746, 5.569], [3.073, 1.384, 11.011], [0.198, 9.096, 11.42], [5.148, 8.707, 5.677], [6.307, 1.23, 8.11], [0.181, 9.492, 7.262], [1.738, 8.989, 10.849], [2.891, 4.715, 11.275], [9.56, 8.103, 9.335], [4.499, 6.59, 10.157], [7.369, 5.142, 8.976], [5.132, 10.328, 5.933], [4.573, 5.671, 12.69], [1.743, 5.409, 5.733], [5.978, 4.854, 8.175], [-0.032, 4.128, 11.111], [0.517, 6.892, 7.54], [3.4, 1.929, 9.507], [4.378, 5.29, 11.088], [0.481, 6.482, 5.966], [0.49, 7.967, 5.18], [2.345, 2.781, 5.248], [3.814, 0.568, 5.388], [5.977, 8.867, 10.155], [1.626, 8.484, 9.312], [9.925, 7.184, 17.35], [2.765, 4.144, 6.103], [6.256, 7.944, 6.608], [7.76, 3.916, 9.962], [5.303, 4.063, 10.614], [8.501, 5.274, 7.845], [4.357, 1.416, 11.945], [6.557, 0.323, 5.27], [7.849, 10.387, 6.201], [6.632, 9.004, 11.649], [8.2, 8.686, 11.562], [1.267, 0.123, 5.076], [0.876, 2.456, 9.298], [5.297, 0.058, 7.559], [2.272, 2.344, 8.419], [1.971, 1.234, 7.289], [5.749, 4.013, 6.784], [7.004, 6.656, 5.99], [9.515, 8.048, 10.967], [9.971, 1.881, 24.206], [4.543, 3.624, 20.917], [6.989, 3.639, 21.071], [0.07, 5.491, 20.629], [9.741, 7.412, 20.678], [3.573, 3.63, 24.632], [2.131, 7.128, 23.111], [4.722, 5.378, 24.199], [1.1, 1.916, 16.66], [1.805, 8.919, 18.946], [4.456, 6.924, 20.857], [9.97, 5.38, 24.214], [5.971, 5.379, 22.614], [6.013, 0.128, 24.58], [0.541, 2.017, 20.572], [1.994, 3.538, 20.96], [8.822, 7.131, 24.641], [5.019, 7.128, 16.093], [8.825, 0.137, 24.641], [6.617, 9.569, 15.786], [8.823, 3.629, 24.636], [4.72, 8.876, 24.204], [0.454, 9.066, 20.523], [0.721, 8.874, 22.629], [4.266, 2.031, 19.111], [7.267, 3.152, 17.396], [4.057, 10.159, 17.41], [0.764, 3.632, 24.579], [7.061, 7.053, 20.635], [2.298, 7.11, 17.152], [9.929, 3.582, 20.647], [3.249, 8.877, 22.817], [9.077, 5.515, 19.133], [3.561, 3.379, 13.974], [2.974, 6.873, 19.303], [8.5, 1.882, 22.817], [0.765, 0.13, 24.579], [7.386, 7.13, 23.107], [1.653, 1.86, 18.794], [3.573, 7.128, 24.631], [9.972, 8.88, 24.216], [5.817, 5.209, 20.377], [8.5, 8.882, 22.83], [3.245, 5.379, 22.816], [8.216, 0.221, 19.145], [0.728, 1.879, 22.623], [2.934, 2.438, 16.449], [7.121, 0.214, 20.98], [0.719, 5.383, 22.627], [3.252, 1.877, 22.822], [6.014, 3.635, 24.579], [5.851, 1.931, 20.561], [3.574, 0.126, 24.635], [5.587, 8.618, 20.533], [8.386, 0.799, 17.17], [3.933, 5.117, 19.012], [1.866, 0.143, 20.944], [7.388, 0.132, 23.113], [1.761, 7.143, 20.926], [8.498, 5.382, 22.826], [6.013, 7.125, 24.575], [8.411, 7.439, 18.968], [7.384, 3.632, 23.107], [3.197, 0.25, 19.038], [4.72, 1.879, 24.212], [7.096, 7.174, 17.473], [5.974, 1.885, 22.629], [5.743, 4.191, 16.153], [0.764, 7.131, 24.589], [5.974, 8.875, 22.622], [2.135, 3.628, 23.106], [2.137, 0.128, 23.108], [0.914, -0.02, 16.653], [3.27, 3.519, 19.609], [7.417, 0.648, 15.586], [5.716, 1.384, 14.244], [1.138, 7.859, 15.119], [8.44, 4.912, 16.406], [10.246, 0.904, 13.382], [2.158, 8.773, 13.713], [4.994, 7.166, 14.063], [4.549, 8.059, 18.793], [6.892, 9.192, 18.911], [0.922, 5.203, 15.887], [0.749, 8.63, 17.182], [7.982, 2.674, 15.27], [5.503, 8.755, 17.176], [6.627, 5.864, 16.197], [9.948, 1.597, 11.571], [3.792, 8.832, 14.296], [3.084, 6.143, 14.606], [6.537, 4.581, 18.598], [9.819, 0.412, 20.432], [8.68, 0.212, 14.272], [10.264, 5.195, 17.539], [1.259, 5.375, 18.982], [9.318, 3.744, 15.044], [9.172, 4.55, 13.411], [0.2, 2.357, 14.75], [2.424, 8.076, 12.006], [4.589, -0.103, 20.415], [9.625, 9.146, 18.756], [7.229, 1.989, 19.09], [4.644, 2.623, 15.475], [6.764, 6.232, 14.511], [5.999, 1.738, 16.698], [1.075, 5.331, 13.159], [2.832, 4.772, 13.146]]}, "run_times": ["melt and quench of 2 cells with the learned potential PET-MAD, 64 runs (180 atoms): 2,502 to 6,397 s each on 4 vCPUs (AMD EPYC, Intel Xeon).", "r²SCAN relaxation, 127 runs (180 atoms): 124 to 801 s each on 16 vCPUs (AMD EPYC, Intel Xeon).", "HSE06 single point, 4 runs (180 atoms): 538 to 1,555 s each on 16 vCPUs (AMD EPYC, Intel Xeon)."]}